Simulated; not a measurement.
{"series": "dissociative adsorption, as the cover of the other sites changes (reaction: Ge₂H₆(g) → Ge₂H₅* + H*; crystal: Ge; face: (001)-2×1; at the two atoms of one dimer (bare Ge and bare Ge))", "what_changes": "the cover of the other sites", "about": "These values are gathered from the members' own records, and the series may have further members that aren't given here. A pair of members is compared in the methods that have both. The methods disagree on it if two put it in opposite orders, each by more than any stated margin, and it's otherwise too close to tell if one is within that margin. Signs are counted likewise. A percentage is null where the mean size is within the margin. Agreement between methods doesn't show that they're right.", "quantities": [{"quantity": "the barrier from the lowest earlier minimum on the surface to the saddle, in eV", "methods_and_checks": [{"for": ["Cl", "H"], "about": "Plane-wave PAW DFT on slabs in the DFT code, with no zero-point terms. A learned potential proposed the structures, r²SCAN+rVV10 converged them, and any other method is a single point on those. This sort of step missed our check against measurements. Against 3 measured activation energies of hydrides' and HCl's sticking on Si(001) and Ge(001), with zero-point terms added and the lowest of our mechanisms for each, r²SCAN+rVV10 was off by 0.33 eV on average (98% of their mean size), and too low in each. On the same structures the error was 0.26 eV (77%) in HSE06-D3(BJ), 0.21 eV (62%) in rev-vdW-DF2, 0.19 eV (57%) in RPBE. An apparent activation energy of sticking is only a rough measure of the saddle's energy from the gas. RPBE has no dispersion term, so can put a state that dispersion binds, as it does a large adsorbed molecule, far too high. The methods' agreement is therefore also counted without it. A value “on a cluster” is a hybrid's on the slab, corrected to the named method on a cluster that is cut from it, and so isn't independent of that hybrid's."}, {"for": ["none"], "about": "Plane-wave PAW DFT on slabs in the DFT code, with no zero-point terms. A learned potential proposed the structures, r²SCAN+rVV10 converged them, and any other method is a single point on those. This sort of step missed our check against measurements. Against 3 measured activation energies of hydrides' and HCl's sticking on Si(001) and Ge(001), with zero-point terms added and the lowest of our mechanisms for each, r²SCAN+rVV10 was off by 0.33 eV on average (98% of their mean size), and too low in each. On the same structures the error was 0.26 eV (77%) in HSE06-D3(BJ), 0.21 eV (62%) in rev-vdW-DF2, 0.19 eV (57%) in RPBE. An apparent activation energy of sticking is only a rough measure of the saddle's energy from the gas. RPBE has no dispersion term, so can put a state that dispersion binds, as it does a large adsorbed molecule, far too high. The methods' agreement is therefore also counted without it."}], "members": [{"member": "Cl", "r²SCAN+rVV10": 0.57, "HSE06-D3(BJ)": 0.57, "rev-vdW-DF2": 0.63, "RPBE": 0.65, "ωB97M-V on a cluster": 0.71}, {"member": "H", "r²SCAN+rVV10": 0.54, "HSE06-D3(BJ)": 0.63, "rev-vdW-DF2": 0.6, "RPBE": 0.39, "ωB97M-V on a cluster": 0.79}, {"member": "none", "r²SCAN+rVV10": 0.56, "HSE06-D3(BJ)": 0.68, "rev-vdW-DF2": 0.62, "RPBE": 0.57}], "agreement": {"margin": 0.03, "all methods but RPBE and ωB97M-V on a cluster": {"on_each_member's_sign": {"agree": 3, "disagree": 0}, "on_each_pair's_order": {"agree": 0, "disagree": 0, "too_close_to_tell": 3}}, "all methods": {"on_each_member's_sign": {"agree": 3, "disagree": 0}, "on_each_pair's_order": {"agree": 0, "disagree": 2, "too_close_to_tell": 1}}, "HSE06-D3(BJ) against r²SCAN+rVV10": {"on_each_member's_sign": {"agree": 3, "disagree": 0}, "on_each_pair's_order": {"agree": 0, "disagree": 0, "too_close_to_tell": 3}, "mean_difference": 0.07, "mean_absolute_difference_as_percent_of_the_mean_size": 12.6, "mean_absolute_difference_in_changes_between_members_as_percent_of_their_mean_size": null}, "rev-vdW-DF2 against r²SCAN+rVV10": {"on_each_member's_sign": {"agree": 3, "disagree": 0}, "on_each_pair's_order": {"agree": 0, "disagree": 0, "too_close_to_tell": 3}, "mean_difference": 0.06, "mean_absolute_difference_as_percent_of_the_mean_size": 10.8, "mean_absolute_difference_in_changes_between_members_as_percent_of_their_mean_size": null}, "RPBE against r²SCAN+rVV10": {"on_each_member's_sign": {"agree": 3, "disagree": 0}, "on_each_pair's_order": {"agree": 0, "disagree": 0, "too_close_to_tell": 3}, "mean_difference": -0.02, "mean_absolute_difference_as_percent_of_the_mean_size": 14.4, "mean_absolute_difference_in_changes_between_members_as_percent_of_their_mean_size": null}, "ωB97M-V on a cluster against r²SCAN+rVV10": {"on_each_member's_sign": {"agree": 2, "disagree": 0}, "on_each_pair's_order": {"agree": 0, "disagree": 0, "too_close_to_tell": 1}, "mean_difference": 0.195, "mean_absolute_difference_as_percent_of_the_mean_size": 35.1, "mean_absolute_difference_in_changes_between_members_as_percent_of_their_mean_size": null}}}, {"quantity": "the largest rise on the whole way from the reactants to the products, any desorption included, in eV", "methods_and_checks": [{"for": ["Cl", "H"], "about": "Plane-wave PAW DFT on slabs in the DFT code, with no zero-point terms. A learned potential proposed the structures, r²SCAN+rVV10 converged them, and any other method is a single point on those. This sort of step missed our check against measurements. Against 3 measured activation energies of hydrides' and HCl's sticking on Si(001) and Ge(001), with zero-point terms added and the lowest of our mechanisms for each, r²SCAN+rVV10 was off by 0.33 eV on average (98% of their mean size), and too low in each. On the same structures the error was 0.26 eV (77%) in HSE06-D3(BJ), 0.21 eV (62%) in rev-vdW-DF2, 0.19 eV (57%) in RPBE. An apparent activation energy of sticking is only a rough measure of the saddle's energy from the gas. RPBE has no dispersion term, so can put a state that dispersion binds, as it does a large adsorbed molecule, far too high. The methods' agreement is therefore also counted without it. A value “on a cluster” is a hybrid's on the slab, corrected to the named method on a cluster that is cut from it, and so isn't independent of that hybrid's."}, {"for": ["none"], "about": "Plane-wave PAW DFT on slabs in the DFT code, with no zero-point terms. A learned potential proposed the structures, r²SCAN+rVV10 converged them, and any other method is a single point on those. This sort of step missed our check against measurements. Against 3 measured activation energies of hydrides' and HCl's sticking on Si(001) and Ge(001), with zero-point terms added and the lowest of our mechanisms for each, r²SCAN+rVV10 was off by 0.33 eV on average (98% of their mean size), and too low in each. On the same structures the error was 0.26 eV (77%) in HSE06-D3(BJ), 0.21 eV (62%) in rev-vdW-DF2, 0.19 eV (57%) in RPBE. An apparent activation energy of sticking is only a rough measure of the saddle's energy from the gas. RPBE has no dispersion term, so can put a state that dispersion binds, as it does a large adsorbed molecule, far too high. The methods' agreement is therefore also counted without it."}], "members": [{"member": "Cl", "r²SCAN+rVV10": 0.57, "HSE06-D3(BJ)": 0.57, "rev-vdW-DF2": 0.63, "RPBE": 0.65, "ωB97M-V on a cluster": 0.71}, {"member": "H", "r²SCAN+rVV10": 0.54, "HSE06-D3(BJ)": 0.63, "rev-vdW-DF2": 0.6, "RPBE": 0.64, "ωB97M-V on a cluster": 0.79}, {"member": "none", "r²SCAN+rVV10": 0.56, "HSE06-D3(BJ)": 0.68, "rev-vdW-DF2": 0.62, "RPBE": 0.76}], "agreement": {"margin": 0.03, "all methods but RPBE and ωB97M-V on a cluster": {"on_each_member's_sign": {"agree": 3, "disagree": 0}, "on_each_pair's_order": {"agree": 0, "disagree": 0, "too_close_to_tell": 3}}, "all methods": {"on_each_member's_sign": {"agree": 3, "disagree": 0}, "on_each_pair's_order": {"agree": 0, "disagree": 0, "too_close_to_tell": 3}}, "HSE06-D3(BJ) against r²SCAN+rVV10": {"on_each_member's_sign": {"agree": 3, "disagree": 0}, "on_each_pair's_order": {"agree": 0, "disagree": 0, "too_close_to_tell": 3}, "mean_difference": 0.07, "mean_absolute_difference_as_percent_of_the_mean_size": 12.6, "mean_absolute_difference_in_changes_between_members_as_percent_of_their_mean_size": null}, "rev-vdW-DF2 against r²SCAN+rVV10": {"on_each_member's_sign": {"agree": 3, "disagree": 0}, "on_each_pair's_order": {"agree": 0, "disagree": 0, "too_close_to_tell": 3}, "mean_difference": 0.06, "mean_absolute_difference_as_percent_of_the_mean_size": 10.8, "mean_absolute_difference_in_changes_between_members_as_percent_of_their_mean_size": null}, "RPBE against r²SCAN+rVV10": {"on_each_member's_sign": {"agree": 3, "disagree": 0}, "on_each_pair's_order": {"agree": 0, "disagree": 0, "too_close_to_tell": 3}, "mean_difference": 0.127, "mean_absolute_difference_as_percent_of_the_mean_size": 22.8, "mean_absolute_difference_in_changes_between_members_as_percent_of_their_mean_size": null}, "ωB97M-V on a cluster against r²SCAN+rVV10": {"on_each_member's_sign": {"agree": 2, "disagree": 0}, "on_each_pair's_order": {"agree": 0, "disagree": 0, "too_close_to_tell": 1}, "mean_difference": 0.195, "mean_absolute_difference_as_percent_of_the_mean_size": 35.1, "mean_absolute_difference_in_changes_between_members_as_percent_of_their_mean_size": null}}}, {"quantity": "the saddle's energy from the gas, in eV", "methods_and_checks": [{"for": ["Cl", "H"], "about": "Plane-wave PAW DFT on slabs in the DFT code, with no zero-point terms. A learned potential proposed the structures, r²SCAN+rVV10 converged them, and any other method is a single point on those. This sort of step missed our check against measurements. Against 3 measured activation energies of hydrides' and HCl's sticking on Si(001) and Ge(001), with zero-point terms added and the lowest of our mechanisms for each, r²SCAN+rVV10 was off by 0.33 eV on average (98% of their mean size), and too low in each. On the same structures the error was 0.26 eV (77%) in HSE06-D3(BJ), 0.21 eV (62%) in rev-vdW-DF2, 0.19 eV (57%) in RPBE. An apparent activation energy of sticking is only a rough measure of the saddle's energy from the gas. RPBE has no dispersion term, so can put a state that dispersion binds, as it does a large adsorbed molecule, far too high. The methods' agreement is therefore also counted without it. A value “on a cluster” is a hybrid's on the slab, corrected to the named method on a cluster that is cut from it, and so isn't independent of that hybrid's."}, {"for": ["none"], "about": "Plane-wave PAW DFT on slabs in the DFT code, with no zero-point terms. A learned potential proposed the structures, r²SCAN+rVV10 converged them, and any other method is a single point on those. This sort of step missed our check against measurements. Against 3 measured activation energies of hydrides' and HCl's sticking on Si(001) and Ge(001), with zero-point terms added and the lowest of our mechanisms for each, r²SCAN+rVV10 was off by 0.33 eV on average (98% of their mean size), and too low in each. On the same structures the error was 0.26 eV (77%) in HSE06-D3(BJ), 0.21 eV (62%) in rev-vdW-DF2, 0.19 eV (57%) in RPBE. An apparent activation energy of sticking is only a rough measure of the saddle's energy from the gas. RPBE has no dispersion term, so can put a state that dispersion binds, as it does a large adsorbed molecule, far too high. The methods' agreement is therefore also counted without it."}], "members": [{"member": "Cl", "r²SCAN+rVV10": -0.28, "HSE06-D3(BJ)": -0.43, "rev-vdW-DF2": -0.15, "RPBE": 0.53, "ωB97M-V on a cluster": -0.2}, {"member": "H", "r²SCAN+rVV10": 0.0, "HSE06-D3(BJ)": -0.11, "rev-vdW-DF2": 0.12, "RPBE": 0.64, "ωB97M-V on a cluster": 0.12}, {"member": "none", "r²SCAN+rVV10": -0.05, "HSE06-D3(BJ)": -0.11, "rev-vdW-DF2": 0.11, "RPBE": 0.76}], "agreement": {"margin": 0.03, "all methods but RPBE and ωB97M-V on a cluster": {"on_each_member's_sign": {"agree": 1, "disagree": 2}, "on_each_pair's_order": {"agree": 2, "disagree": 0, "too_close_to_tell": 1}}, "all methods": {"on_each_member's_sign": {"agree": 0, "disagree": 3}, "on_each_pair's_order": {"agree": 2, "disagree": 1}}, "HSE06-D3(BJ) against r²SCAN+rVV10": {"on_each_member's_sign": {"agree": 2, "disagree": 0, "too_close_to_tell": 1}, "on_each_pair's_order": {"agree": 2, "disagree": 0, "too_close_to_tell": 1}, "mean_difference": -0.107, "mean_absolute_difference_as_percent_of_the_mean_size": 97.0, "mean_absolute_difference_in_changes_between_members_as_percent_of_their_mean_size": 32.1}, "rev-vdW-DF2 against r²SCAN+rVV10": {"on_each_member's_sign": {"agree": 1, "disagree": 1, "too_close_to_tell": 1}, "on_each_pair's_order": {"agree": 2, "disagree": 0, "too_close_to_tell": 1}, "mean_difference": 0.137, "mean_absolute_difference_as_percent_of_the_mean_size": 124.2, "mean_absolute_difference_in_changes_between_members_as_percent_of_their_mean_size": 14.3}, "RPBE against r²SCAN+rVV10": {"on_each_member's_sign": {"agree": 0, "disagree": 2, "too_close_to_tell": 1}, "on_each_pair's_order": {"agree": 2, "disagree": 1}, "mean_difference": 0.753, "mean_absolute_difference_as_percent_of_the_mean_size": 684.8, "mean_absolute_difference_in_changes_between_members_as_percent_of_their_mean_size": 60.7}, "ωB97M-V on a cluster against r²SCAN+rVV10": {"on_each_member's_sign": {"agree": 1, "disagree": 0, "too_close_to_tell": 1}, "on_each_pair's_order": {"agree": 1, "disagree": 0}, "mean_difference": 0.1, "mean_absolute_difference_as_percent_of_the_mean_size": 71.4, "mean_absolute_difference_in_changes_between_members_as_percent_of_their_mean_size": 14.3}}}, {"quantity": "the adsorption energy, in eV", "methods_and_checks": [{"for": ["Cl", "H"], "about": "Plane-wave PAW DFT on slabs in the DFT code, with no zero-point terms. A learned potential proposed the structures, r²SCAN+rVV10 converged them, and any other method is a single point on those. This sort of step missed our check against measurements. Against 3 measured activation energies of hydrides' and HCl's sticking on Si(001) and Ge(001), with zero-point terms added and the lowest of our mechanisms for each, r²SCAN+rVV10 was off by 0.33 eV on average (98% of their mean size), and too low in each. On the same structures the error was 0.26 eV (77%) in HSE06-D3(BJ), 0.21 eV (62%) in rev-vdW-DF2, 0.19 eV (57%) in RPBE. An apparent activation energy of sticking is only a rough measure of the saddle's energy from the gas. RPBE has no dispersion term, so can put a state that dispersion binds, as it does a large adsorbed molecule, far too high. The methods' agreement is therefore also counted without it. A value “on a cluster” is a hybrid's on the slab, corrected to the named method on a cluster that is cut from it, and so isn't independent of that hybrid's."}, {"for": ["none"], "about": "Plane-wave PAW DFT on slabs in the DFT code, with no zero-point terms. A learned potential proposed the structures, r²SCAN+rVV10 converged them, and any other method is a single point on those. This sort of step missed our check against measurements. Against 3 measured activation energies of hydrides' and HCl's sticking on Si(001) and Ge(001), with zero-point terms added and the lowest of our mechanisms for each, r²SCAN+rVV10 was off by 0.33 eV on average (98% of their mean size), and too low in each. On the same structures the error was 0.26 eV (77%) in HSE06-D3(BJ), 0.21 eV (62%) in rev-vdW-DF2, 0.19 eV (57%) in RPBE. An apparent activation energy of sticking is only a rough measure of the saddle's energy from the gas. RPBE has no dispersion term, so can put a state that dispersion binds, as it does a large adsorbed molecule, far too high. The methods' agreement is therefore also counted without it."}], "members": [{"member": "Cl", "r²SCAN+rVV10": -0.86, "HSE06-D3(BJ)": -1.0, "rev-vdW-DF2": -0.79, "RPBE": -0.12, "ωB97M-V on a cluster": -0.91}, {"member": "H", "r²SCAN+rVV10": -0.54, "HSE06-D3(BJ)": -0.73, "rev-vdW-DF2": -0.48, "RPBE": 0.24, "ωB97M-V on a cluster": -0.67}, {"member": "none", "r²SCAN+rVV10": -0.61, "HSE06-D3(BJ)": -0.79, "rev-vdW-DF2": -0.51, "RPBE": 0.2}], "agreement": {"margin": 0.03, "all methods but RPBE and ωB97M-V on a cluster": {"on_each_member's_sign": {"agree": 3, "disagree": 0}, "on_each_pair's_order": {"agree": 2, "disagree": 0, "too_close_to_tell": 1}}, "all methods": {"on_each_member's_sign": {"agree": 1, "disagree": 2}, "on_each_pair's_order": {"agree": 2, "disagree": 0, "too_close_to_tell": 1}}, "HSE06-D3(BJ) against r²SCAN+rVV10": {"on_each_member's_sign": {"agree": 3, "disagree": 0}, "on_each_pair's_order": {"agree": 3, "disagree": 0}, "mean_difference": -0.17, "mean_absolute_difference_as_percent_of_the_mean_size": 25.4, "mean_absolute_difference_in_changes_between_members_as_percent_of_their_mean_size": 15.6}, "rev-vdW-DF2 against r²SCAN+rVV10": {"on_each_member's_sign": {"agree": 3, "disagree": 0}, "on_each_pair's_order": {"agree": 2, "disagree": 0, "too_close_to_tell": 1}, "mean_difference": 0.0767, "mean_absolute_difference_as_percent_of_the_mean_size": 11.4, "mean_absolute_difference_in_changes_between_members_as_percent_of_their_mean_size": 12.5}, "RPBE against r²SCAN+rVV10": {"on_each_member's_sign": {"agree": 1, "disagree": 2}, "on_each_pair's_order": {"agree": 3, "disagree": 0}, "mean_difference": 0.777, "mean_absolute_difference_as_percent_of_the_mean_size": 115.9, "mean_absolute_difference_in_changes_between_members_as_percent_of_their_mean_size": 21.9}, "ωB97M-V on a cluster against r²SCAN+rVV10": {"on_each_member's_sign": {"agree": 2, "disagree": 0}, "on_each_pair's_order": {"agree": 1, "disagree": 0}, "mean_difference": -0.09, "mean_absolute_difference_as_percent_of_the_mean_size": 12.9, "mean_absolute_difference_in_changes_between_members_as_percent_of_their_mean_size": 25.0}}}, {"quantity": "the reaction energy, in eV", "methods_and_checks": [{"for": ["Cl", "H"], "about": "Plane-wave PAW DFT on slabs in the DFT code, with no zero-point terms. A learned potential proposed the structures, r²SCAN+rVV10 converged them, and any other method is a single point on those. This sort of step missed our check against measurements. Against 3 measured activation energies of hydrides' and HCl's sticking on Si(001) and Ge(001), with zero-point terms added and the lowest of our mechanisms for each, r²SCAN+rVV10 was off by 0.33 eV on average (98% of their mean size), and too low in each. On the same structures the error was 0.26 eV (77%) in HSE06-D3(BJ), 0.21 eV (62%) in rev-vdW-DF2, 0.19 eV (57%) in RPBE. An apparent activation energy of sticking is only a rough measure of the saddle's energy from the gas. RPBE has no dispersion term, so can put a state that dispersion binds, as it does a large adsorbed molecule, far too high. The methods' agreement is therefore also counted without it. A value “on a cluster” is a hybrid's on the slab, corrected to the named method on a cluster that is cut from it, and so isn't independent of that hybrid's."}, {"for": ["none"], "about": "Plane-wave PAW DFT on slabs in the DFT code, with no zero-point terms. A learned potential proposed the structures, r²SCAN+rVV10 converged them, and any other method is a single point on those. This sort of step missed our check against measurements. Against 3 measured activation energies of hydrides' and HCl's sticking on Si(001) and Ge(001), with zero-point terms added and the lowest of our mechanisms for each, r²SCAN+rVV10 was off by 0.33 eV on average (98% of their mean size), and too low in each. On the same structures the error was 0.26 eV (77%) in HSE06-D3(BJ), 0.21 eV (62%) in rev-vdW-DF2, 0.19 eV (57%) in RPBE. An apparent activation energy of sticking is only a rough measure of the saddle's energy from the gas. RPBE has no dispersion term, so can put a state that dispersion binds, as it does a large adsorbed molecule, far too high. The methods' agreement is therefore also counted without it."}], "members": [{"member": "Cl", "r²SCAN+rVV10": -2.1, "HSE06-D3(BJ)": -2.24, "rev-vdW-DF2": -1.67, "RPBE": -1.01}, {"member": "H", "r²SCAN+rVV10": -2.02, "HSE06-D3(BJ)": -2.2, "rev-vdW-DF2": -1.62, "RPBE": -0.97, "ωB97M-V on a cluster": -2.17}, {"member": "none", "r²SCAN+rVV10": -1.99, "HSE06-D3(BJ)": -2.13, "rev-vdW-DF2": -1.59, "RPBE": -0.89}], "agreement": {"margin": 0.03, "all methods but RPBE and ωB97M-V on a cluster": {"on_each_member's_sign": {"agree": 3, "disagree": 0}, "on_each_pair's_order": {"agree": 2, "disagree": 0, "too_close_to_tell": 1}}, "all methods": {"on_each_member's_sign": {"agree": 3, "disagree": 0}, "on_each_pair's_order": {"agree": 2, "disagree": 0, "too_close_to_tell": 1}}, "HSE06-D3(BJ) against r²SCAN+rVV10": {"on_each_member's_sign": {"agree": 3, "disagree": 0}, "on_each_pair's_order": {"agree": 2, "disagree": 0, "too_close_to_tell": 1}, "mean_difference": -0.153, "mean_absolute_difference_as_percent_of_the_mean_size": 7.5, "mean_absolute_difference_in_changes_between_members_as_percent_of_their_mean_size": 36.4}, "rev-vdW-DF2 against r²SCAN+rVV10": {"on_each_member's_sign": {"agree": 3, "disagree": 0}, "on_each_pair's_order": {"agree": 2, "disagree": 0, "too_close_to_tell": 1}, "mean_difference": 0.41, "mean_absolute_difference_as_percent_of_the_mean_size": 20.1, "mean_absolute_difference_in_changes_between_members_as_percent_of_their_mean_size": 27.3}, "RPBE against r²SCAN+rVV10": {"on_each_member's_sign": {"agree": 3, "disagree": 0}, "on_each_pair's_order": {"agree": 2, "disagree": 0, "too_close_to_tell": 1}, "mean_difference": 1.08, "mean_absolute_difference_as_percent_of_the_mean_size": 53.0, "mean_absolute_difference_in_changes_between_members_as_percent_of_their_mean_size": 45.5}}}]}